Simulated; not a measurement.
{"formula": "VNi3Pt12", "space_group": "P4/mmm", "property": "electric field gradients and quadrupole couplings", "method": {"name": "r²SCAN", "program": "our DFT code", "known_error": "These runs use our DFT code's usual PAW data, as the ground state did."}, "notes": ["The gradients are for atoms at rest. Vzz is the tensor's principal value of largest size. A coupling is the size of eQVzz/h, for the isotope's tabulated quadrupole moment Q (Stone, IAEA, INDC(NDS)-0833, 2021). A site's number counts its element's sites in the structure's order.", "Spin–orbit coupling is left out, which can move the gradients at and beside Pt. In our tests it moved some heavy elements' by next to nothing, and Bi's in Bi₂Se₃ by over half.", "The gradients are those of the magnetic state, whose order, uneven filling of the orbitals or slight distortion can give a site a gradient or an asymmetry that the structure's symmetry forbids. Where it makes a site's atoms differ, the largest is given. An NQR line leaves out the hyperfine field of that order, which would split it.", "The remaining notes are on the crystal's structure and ground state.", "r²SCAN can give a metal moments that are too large, or that the real one lacks, and can choose the wrong order."], "caution": "Some of these results are doubtful; see the notes after them.", "structure": {"cell": {"a": 3.864, "c": 15.42}, "sites": [["V", "1a", 0, 0, 0], ["Ni", "1b", 0, 0, 0.5], ["Ni", "2g", 0, 0, 0.2523], ["Pt", "1c", 0.5, 0.5, 0], ["Pt", "1d", 0.5, 0.5, 0.5], ["Pt", "2h", 0.5, 0.5, 0.2507], ["Pt", "4i", 0, 0.5, 0.125], ["Pt", "4i", 0, 0.5, 0.3758]], "relaxed_in": "r²SCAN", "starting_structure": "a calculated one from the Alexandria database"}, "values": {"sites": {"V": {"Vzz_1e21_V_per_m2": null}, "Ni1": {"Vzz_1e21_V_per_m2": null}, "Ni2": {"Vzz_1e21_V_per_m2": -7.98, "asymmetry": 0.0, "isotope": "61Ni", "quadrupole_coupling_size_MHz": 31.2, "highest_NQR_line_MHz": 15.6}, "Pt1": {"Vzz_1e21_V_per_m2": -8.37, "asymmetry": 0.0, "Vzz_axis": "along c"}, "Pt2": {"Vzz_1e21_V_per_m2": -2.69, "asymmetry": 0.0, "Vzz_axis": "along c"}, "Pt3": {"Vzz_1e21_V_per_m2": -2.09, "asymmetry": 0.0, "Vzz_axis": "along c"}, "Pt4": {"Vzz_1e21_V_per_m2": -4.29, "asymmetry": 0.33, "Vzz_axis": "at right angles to c"}, "Pt5": {"Vzz_1e21_V_per_m2": -2.67, "asymmetry": 0.13, "Vzz_axis": "at right angles to c"}}}, "ground_state": {"method": "r²SCAN", "program": "our DFT code", "energy_above_hull_meV_per_atom": 15, "magnetic_order": "antiferromagnetic", "kind_of_order_is_decided_in_this_method": false}, "notes_on_the_results": {"notes": ["In 10²¹ V/m², Vzz comes out as −0.81 (asymmetry 0.00) at V and +3.7 (asymmetry 0.00) at Ni1. That isn't given as a value, since it changes much with the k-points.", "At Pt1, a coarser mesh of k-points changes the gradient by 8%.", "At Pt2, a coarser mesh of k-points changes the gradient by 13%.", "At Pt3, a coarser mesh of k-points changes the gradient by 16%.", "By Löwdin's projections in our DFT code, Pt1's d orbitals hold 8.93 electrons, and dxy + dx²−y² − (dxz + dyz)/2 − dz² is +0.02, with z along the axis of Vzz; Pt2's d orbitals hold 8.96 electrons, and dxy + dx²−y² − (dxz + dyz)/2 − dz² is +0.10, with z along the axis of Vzz; Pt4's d orbitals hold 8.95 electrons, and dxy + dx²−y² − (dxz + dyz)/2 − dz² is +0.06, with z along the axis of Vzz. These counts move charge from anions to cations, so they compare only between sites with like neighbours, and to about 0.03 electron. A positive imbalance makes Vzz more positive, but uneven p orbitals, which aren't counted, often outweigh it.", "The gradient at Pt1, Pt2, Pt3, Pt4 and Pt5 is what is left of large parts that cancel.", "The gradient at Ni2 is less sure than the known error says. In our repeats of gradients over 0.3 × 10²¹ V/m² that passed our other checks, our DFT code's and VASP's sizes differed by over a quarter at 17 of 48 sites of Ni, against 4% of the sites of most other elements.", "At Ni2, a coarser mesh of k-points may change the gradient by up to a quarter, or by 0.04 × 10²¹ V/m² where it is small.", "We haven't compared a gradient at Pt1, Pt2, Pt3, Pt4 and Pt5 with measurement, so the known error doesn't cover it."]}, "run_times": {"this_property": ["Our DFT code, r²SCAN single point with electric field gradients (32 atoms, 256 k-points, spin-polarised): 9.4 min on 16 vCPUs (Intel Xeon).", "Our DFT code, r²SCAN single point with electric field gradients on a coarser k-mesh as a check, 3 runs (32 atoms, 128 k-points, spin-polarised): 1.8 to 4.5 min each on 16 vCPUs (Intel Xeon), summing to 10 min.", "Our DFT code, r²SCAN search for the lowest filling of the orbitals with electric field gradients on a coarser k-mesh as a check (32 atoms, 128 k-points, spin-polarised): 14 min on 16 vCPUs (Intel Xeon).", "Our DFT code, r²SCAN single point (32 atoms, 324 k-points, spin-polarised): 2.4 min on 16 vCPUs (AMD EPYC).", "Together these used 9.6 vCPU-hours."]}}